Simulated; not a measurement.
{"title": "Selective deposition: binding and first reactions of Hf(OiPr)₄ [tetraisopropoxohafnium] on AlN(0001), with NH₂ on three in four of the top Al atoms and NH₃ on the rest", "notation": "A star marks what is bound to the surface. OiPr is isopropoxo.", "series": [{"series": "Selective deposition: Hf(OiPr)₄ [tetraisopropoxohafnium] on each surface", "what_changes": "the surface"}, {"series": "Selective deposition: each precursor on AlN(0001), with NH₂ on three in four of the top Al atoms and NH₃ on the rest", "what_changes": "the precursor"}], "method": {"slab": "The slab was cut from the bulk crystal, with 4 bilayers, and H on three in four of the back's N atoms, which fills its bands. The lowest 2 bilayers and those H are held. The best arrangements from annealing with the learned potential PET-MAD-S were at most 0.01 eV lower in DFT. For this record DFT relaxed all but the 57 held atoms of the slab's 144 (Al₄₈N₆₀H₃₆), in a periodic cell of 10.75 by 10.75 Å at 120° (1.00 nm²) that is 35 Å high.", "dft": "Plane-wave PAW DFT, with a cutoff of 540 eV (around which the plane waves fade out), the Γ point alone, Gaussian smearing of 0.01 eV and a dipole correction. Each gas is one molecule in a box, at the same cutoff. Structures were converged on r²SCAN+rVV10's own forces, to 0.03 eV/Å unless a doubt says otherwise, by our optimiser, in which a learned potential only chooses the next point. Each energy is then a single point with a search for lower electronic states, magnetic ones included. The values in HSE06-D3(BJ), optB88-vdW, rev-vdW-DF2 and ωB97M-V are such single points on r²SCAN+rVV10's structures, and not those methods' own minima or saddles.", "search_for_poses": "Poses of the whole molecule were proposed by the learned potential PET-MAD-S 1.6.0 and another learned potential, from 240 starts and by brief heating. DFT relaxed 7 of the lowest. The bound state is the lowest that stayed whole, of those and of the reactions' own starts, and a lower one may exist.", "search_for_reactions": "The sorts of reaction were chosen by rule, from the molecule's groups and the face's sites. Each was searched with the potential PET-MAD (PET-MAD-S 1.6, learned from r²SCAN without spin), with D3(BJ) added, from many docked starts at a few sites of each kind and from the lowest poses, by climbing from half-made bonds and by driving them. A second search with a learned potential proposed further paths. DFT followed the likeliest paths of the likeliest sorts, going by their tops and by how firmly their products are held. A product is its own path's, and a lower one may lie at another site. A saddle has a negative curvature in DFT, and was followed down on both sides. No barrier was searched for between the gas, the bound state and a path's own start. A lower path, or another reaction altogether, may exist.", "warnings": "The optimiser's points go through the program's interface for dynamics, which can warn of a trajectory's energy whenever the search jumps to an unrelated structure. A real change of electronic state at a given structure shows against its single point, and is then listed as a doubt.", "states": "All of these are r²SCAN+rVV10's, unless a key names another method. An atom's number is its place in the cell, and a bonded neighbour is any atom within about 1.3 times the sum of the covalent radii, which at a saddle can be a mere contact. Energies count from the surface before the step, with any arriving gas far away. An imaginary wavenumber is from DFT's curvature along a direction that the optimiser's model gave, so its size is a lower limit. A slab's gap and edges are those of the whole thin slab at its k-points, surface states and underside included, so they aren't the material's own. Where a molecule has no bound empty level, its LUMO is a state of its box. The dipole is the whole cell's, and is positive where its positive end is on top. Lists of vibrations hold the other atoms still, and so can give a smaller imaginary one. Positions are those of the molecule and the atoms that hold it, with the vacuum along +z."}, "known_errors": ["This method's transition states missed our check against measurements: r²SCAN+rVV10 put 18 of 19, mostly of small molecules on silicon and metals, lower against the gas than experiments do, and was off by 0.38 eV on average (76% of their mean size, or 3.7 decades in a rate at 250 °C), and rev-vdW-DF2 by 0.30 eV (59%). A second check judged r²SCAN+rVV10's mean errors by pass marks that we fixed beforehand. Its measurements are mostly of small molecules, and its desorptions mostly of weakly bound ones, near 200 K. The 55 free-energy barriers to desorption from metals were 22% off, mostly too high, which passes, but is no better than guessing one value for all (rev-vdW-DF2 was 30% off, mostly too low, and misses). Without Au and Ag r²SCAN+rVV10's error is 32%, which would miss. The 31 on bare oxides and graphite were 18% off, which passes (rev-vdW-DF2 was 29% off, and misses). The 20 prefactors of desorption were 1.5 decades off, mostly too high, which only just passes, but is no better than guessing one value for all. The 16 free-energy barriers to a first reaction on metals were 26% off, mostly too low, which misses (rev-vdW-DF2 was 26% off, mostly too low, and misses). The 14 free-energy barriers to a layer's decomposition on metals were 51% off, mostly too high, which misses, and is no better than guessing one value for all (rev-vdW-DF2 was 50% off, and misses). The worst was four times too high, in a perfect layer that left its fragments no free site, and 3 more layers gave no value. The 10 chances that a precursor reacts at a collision were 4.2 decades off, too high in 8, which misses, and is no better than guessing one value for all (rev-vdW-DF2 was 4.0 decades off, too high in 8, and misses). About half of those references are our estimates from the dose that saturates a face, whereas the calculation is for its best site. The 12 chances that H₂ or CH₄ reacts at a collision with a metal were 1.6 decades off, too high in 12, which passes (rev-vdW-DF2 was 1.0 decades off, too high in 10, and passes). The 43 full layers' densities were 27% off, which misses. On metals the outcome was right for 42 of 43 molecules that react on heating, and 18 of 27 that leave whole, which misses. Another 5 of its slowest cases hadn't ended. No rate was checked for a precursor of Mo, Ru or Hf, on a native oxide, or for any precursor on a layer.", "In r²SCAN+rVV10, 39 bound states moved by 0.02 eV on average (1% of the binding), and by 0.2 eV at most. The tops of 34 fastest reactions moved by 0.11 eV (11% of the barrier): four were lower by 0.1 to 0.5 eV, and three were higher, the worst by 0.8 and 1.2 eV. Once a slower reaction's top fell by 0.5 eV, which made it the fastest. Both searches share their potentials and their rules for sites, so they can miss the same path.", "Outside the rates, energies are electronic ones, extrapolated to no smearing, with no zero-point, thermal or entropy terms and no spin–orbit coupling. They hold for this slab and coverage, and the slab's size wasn't varied for this case.", "The face is one ideal slab, without steps, defects or impurities other than any that its description names, and it carries one such molecule in each cell.", "These are calculated steps on ideal slabs, and no forecast of whether or where a film grows, even where the methods agree. A rule that we built on such steps called 22 of 50 published cases of selective deposition rightly (44%), where always saying “no selectivity” gets 25."], "doubts": ["Some of these results are doubtful; see the notes after them."], "binding": {"value": {"quantity": "adsorption energy, which is negative where it binds. With its sign turned it's the barrier to desorption, if none lies in the way of adsorption", "eV": {"r²SCAN+rVV10": -1.41, "HSE06-D3(BJ)": -1.43, "optB88-vdW": -1.63, "rev-vdW-DF2": -1.14, "ωB97M-V": -1.57}, "agreement": "The slab's 5 methods with dispersion agree on the sign, and span 0.49 eV, or 35% of r²SCAN+rVV10's value."}, "relaxed_poses_above_the_lowest_in_r²SCAN+rVV10_eV": "0.00, 0.00, 0.09, 0.10, 0.20, 0.21, 0.42. These are the relaxations' own energies, before any search for a lower magnetic state.", "held_by": "1 bond between its Hf and the face's N and 4 hydrogen bonds between its O and the face's H", "shortest_distances_Å": {"its Hf to the face's N": 2.56, "its O to the face's H": 2.09}, "states": {"the surface alone": {"bonded_neighbours_Å": {"N133": "H135 1.01, H134 1.01, Al93 1.85", "H135": "N133 1.01"}, "bader_charges_e": {"N133": -1.52, "H135": 0.34}, "gap_eV": {"r²SCAN+rVV10": 2.89, "HSE06-D3(BJ)": 3.47}, "band_edges_from_the_vacuum_eV": {"r²SCAN+rVV10": {"highest_filled": -5.23, "lowest_empty": -2.34}, "HSE06-D3(BJ)": {"highest_filled": -5.87, "lowest_empty": -2.4}}, "dipole_e_Å": -0.85}, "the free molecule": {"bonded_neighbours_Å": {"Hf145": "O160 1.92, O171 1.92, O182 1.92, O149 1.92"}, "bader_charges_e": {"Hf145": 2.64}, "homo_lumo_gap_eV": {"r²SCAN+rVV10": 5.94, "HSE06-D3(BJ)": 6.44}}, "the bound molecule": {"bonded_neighbours_Å": {"N133": "H135 1.02, H134 1.04, Al93 1.94, Hf145 2.56", "H135": "N133 1.02", "Hf145": "O171 1.93, O160 1.95, O149 1.96, O182 1.98, N133 2.56"}, "bader_charges_e": {"N133": -1.57, "H135": 0.35, "Hf145": 2.65, "sum over the atoms from the gas": -0.05}, "gap_eV": {"r²SCAN+rVV10": 2.69, "HSE06-D3(BJ)": 3.27}, "dipole_e_Å": -0.87}}, "vibrations": {"method": "r²SCAN+rVV10, harmonic, with imaginary wavenumbers written as negative", "moving_atoms": "C12H33HfNO4", "zero_point_energy_less_the_reactants_eV": 0.06, "wavenumbers_per_cm": [3451, 3438, 3416, 3333, 3148, 3113, 3108, 3103, 3103, 3101, 3098, 3097, 3093, 3092, 3091, 3090, 3086, 3086, 3082, 3081, 3079, 3021, 3017, 3015, 3014, 3011, 3007, 3006, 3002, 2979, 2964, 2925, 2918, 1609, 1505, 1500, 1496, 1493, 1485, 1482, 1480, 1477, 1475, 1473, 1473, 1471, 1469, 1467, 1464, 1462, 1396, 1392, 1390, 1388, 1383, 1381, 1377, 1376, 1374, 1373, 1370, 1364, 1363, 1357, 1349, 1348, 1227, 1210, 1204, 1183, 1181, 1179, 1176, 1158, 1153, 1152, 1150, 1150, 1147, 1140, 1138, 1069, 1041, 1019, 1004, 1000, 977, 938, 934, 932, 931, 929, 918, 916, 914, 913, 859, 851, 848, 843, 639, 568, 558, 552, 516, 513, 509, 482, 461, 452, 449, 442, 434, 429, 428, 422, 360, 353, 351, 326, 311, 301, 285, 274, 270, 265, 246, 239, 234, 228, 209, 198, 157, 130, 123, 113, 108, 98, 96, 82, 79, 74, 70, 63, 59, 56, 47, 42, 40, 29, 27, 22, 15]}, "positions_Å": "Al93 1.78 9.31 15.11; N133 1.91 9.24 17.04; H134 2.00 8.21 17.11; H135 2.88 9.56 17.16; Hf145 1.83 9.34 19.60; C146 2.99 12.82 20.95; C147 3.71 11.95 19.94; C148 4.92 11.23 20.53; O149 2.82 11.01 19.37; H150 3.65 13.61 21.31; H151 2.67 12.21 21.80; H152 2.11 13.27 20.49; H153 4.07 12.59 19.12; H154 4.60 10.57 21.35; H155 5.64 11.95 20.93; H156 5.41 10.63 19.77; C157 -1.60 8.31 20.89; C158 -1.41 9.44 19.89; C159 -1.69 10.81 20.49; O160 -0.11 9.40 19.36; H161 -1.41 7.35 20.40; H162 -2.61 8.30 21.29; H163 -0.89 8.42 21.72; H164 -2.12 9.29 19.07; H165 -1.54 11.59 19.74; H166 -1.00 11.01 21.32; H167 -2.71 10.88 20.86; C168 0.89 10.47 23.42; C169 1.97 9.52 22.91; C170 1.90 8.19 23.66; O171 1.84 9.31 21.53; H172 -0.09 10.02 23.31; H173 0.91 11.41 22.85; H174 1.05 10.71 24.47; H175 2.95 9.97 23.10; H176 0.94 7.71 23.46; H177 2.69 7.52 23.34; H178 1.99 8.35 24.73; C179 2.50 5.72 20.67; C180 3.52 6.61 19.98; C181 4.60 7.13 20.91; O182 2.87 7.68 19.34; H183 1.77 5.35 19.95; H184 1.97 6.29 21.44; H185 2.99 4.86 21.14; H186 4.02 6.01 19.20; H187 5.32 7.73 20.35; H188 5.14 6.31 21.39; H189 4.16 7.76 21.69"}, "reactions": [{"sort": "exchange of its OiPr with the face's N–H", "equation": "N–H* + Hf(OiPr)₄ → N–Hf(OiPr)₃* + iPrOH", "reacting_bonds": {"where_the_path's_search_began": "at an NH₃ bonded to one Al, with that group's own hydrogen, from a start that also touches an NH₂ bonded to one Al", "bonds_to_form": ["H123–O149", "Hf145–N122"], "bonds_to_break": ["N122–H123"], "pairs_that_the_search_drew_together": ["Hf145–N113"], "bonds_free_to_break_or_stay": ["Hf145–O149"]}, "outcome": "One saddle was found on the path. Another proposed path has a saddle 0.35 eV lower in r²SCAN+rVV10, but was passed over, as its product was poorer or its other stages higher or not found.", "doubts": ["Some of these results are doubtful; see the notes after them."], "values": [{"quantity": "barrier, from the bound molecule to the highest saddle", "eV": {"r²SCAN+rVV10": 0.93, "HSE06-D3(BJ)": 0.95, "optB88-vdW": 0.96, "rev-vdW-DF2": 1.0, "ωB97M-V": 0.91}, "agreement": "The slab's 5 methods with dispersion span 0.09 eV, or 10% of r²SCAN+rVV10's value."}, {"quantity": "energy of the highest saddle, from the reactants apart", "eV": {"r²SCAN+rVV10": -0.48, "HSE06-D3(BJ)": -0.48, "optB88-vdW": -0.66, "rev-vdW-DF2": -0.13, "ωB97M-V": -0.66}, "agreement": "The slab's 5 methods with dispersion agree on the sign, and span 0.53 eV, or 110% of r²SCAN+rVV10's value."}, {"quantity": "reaction energy with all the products on the surface, from the reactants apart", "eV": {"r²SCAN+rVV10": -1.63, "HSE06-D3(BJ)": -1.73, "optB88-vdW": -1.83, "rev-vdW-DF2": -1.28, "ωB97M-V": -1.88}, "agreement": "The slab's 5 methods with dispersion agree on the sign, and span 0.60 eV, or 37% of r²SCAN+rVV10's value."}, {"quantity": "reaction energy with the by-product in the gas, from the reactants apart", "eV": {"r²SCAN+rVV10": -1.22, "HSE06-D3(BJ)": -1.34, "optB88-vdW": -1.25, "rev-vdW-DF2": -0.91, "ωB97M-V": -1.44}, "agreement": "The slab's 5 methods with dispersion agree on the sign, and span 0.53 eV, or 43% of r²SCAN+rVV10's value."}, {"quantity": "desorption energy of the by-product, which includes the surface's relaxation afterwards, with no barrier searched for", "eV": {"r²SCAN+rVV10": 0.42, "HSE06-D3(BJ)": 0.4, "optB88-vdW": 0.57, "rev-vdW-DF2": 0.37, "ωB97M-V": 0.44}, "agreement": "The slab's 5 methods with dispersion agree on the sign, and span 0.20 eV, or 48% of r²SCAN+rVV10's value."}], "states": [{"state": "the path's start", "is": "a minimum", "energy_eV": -0.96, "lengths_Å": {"H123–O149": 2.02, "Hf145–N122": 3.61, "N122–H123": 1.02, "Hf145–N113": 3.42, "Hf145–O149": 2.01}, "bonded_neighbours_Å": {"N113": "H114 1.01, H115 1.02, Al87 1.87", "N122": "H123 1.02, H125 1.03, H124 1.05, Al90 1.92", "H123": "N122 1.02", "Hf145": "O171 1.93, O160 1.95, O149 2.01, O182 2.06, N116 2.34", "O149": "C147 1.41, Hf145 2.01"}, "bader_charges_e": {"N113": -1.53, "N122": -1.44, "H123": 0.45, "Hf145": 2.65, "O149": -1.26, "sum over the atoms from the gas": -0.06}, "gap_eV": {"r²SCAN+rVV10": 2.45, "HSE06-D3(BJ)": 3.02}, "dipole_e_Å": -1.1, "other_bonds_since_the_reactants": "N116–Hf145 formed"}, {"state": "the saddle", "is": "a saddle", "energy_eV": -0.48, "lengths_Å": {"H123–O149": 1.01, "Hf145–N122": 2.84, "N122–H123": 1.6, "Hf145–N113": 2.48, "Hf145–O149": 2.3}, "angles_deg": {"N122–H123–O149": 148, "Hf145–O149–H123": 92, "H123–N122–Hf145": 63, "O149–Hf145–N122": 57}, "imaginary_wavenumber_per_cm": 45, "bonded_neighbours_Å": {"N113": "H114 1.02, H115 1.03, Al87 1.91, Hf145 2.48", "N122": "H124 1.02, H125 1.03, Al90 1.87", "H123": "O149 1.01", "Hf145": "O171 1.96, O160 1.98, O182 1.99, O149 2.30, N116 2.37, N113 2.48", "O149": "H123 1.01, C147 1.44, Hf145 2.30"}, "bader_charges_e": {"N113": -1.54, "N122": -1.56, "H123": 0.62, "Hf145": 2.67, "O149": -1.24}, "gap_eV": {"r²SCAN+rVV10": 2.64, "HSE06-D3(BJ)": 3.21}, "dipole_e_Å": -0.94, "other_bonds_since_the_reactants": "N116–Hf145 formed"}, {"state": "the path's end", "is": "a minimum", "energy_eV": -1.63, "lengths_Å": {"H123–O149": 0.97, "Hf145–N122": 2.29, "N122–H123": 4.4, "Hf145–N113": 2.31, "Hf145–O149": 5.61}, "bonded_neighbours_Å": {"N113": "H114 1.02, H115 1.03, Al87 1.89, Hf145 2.31", "N122": "H124 1.02, H125 1.02, Al90 1.88, Hf145 2.29", "H123": "O149 0.97", "Hf145": "O171 1.95, O182 1.98, O160 2.01, N122 2.29, N113 2.31, N116 2.36", "O149": "H123 0.97, C147 1.43"}, "bader_charges_e": {"N113": -1.57, "N122": -1.56, "H123": 0.56, "Hf145": 2.66, "O149": -1.14}, "gap_eV": {"r²SCAN+rVV10": 2.63, "HSE06-D3(BJ)": 3.2}, "dipole_e_Å": -1.18, "other_bonds_since_the_reactants": "N116–Hf145 formed"}, {"state": "the surface after the step", "is": "a minimum", "lengths_Å": {"Hf145–N122": 2.29, "Hf145–N113": 2.3}, "bonded_neighbours_Å": {"N113": "H114 1.02, H115 1.03, Al87 1.89, Hf145 2.30", "N122": "H124 1.02, H125 1.02, Al90 1.89, Hf145 2.29", "Hf145": "O171 1.94, O160 2.00, O182 2.00, N122 2.29, N113 2.30, N116 2.34"}, "bader_charges_e": {"N113": -1.57, "N122": -1.55, "Hf145": 2.67}, "gap_eV": {"r²SCAN+rVV10": 2.62, "HSE06-D3(BJ)": 3.19}, "band_edges_from_the_vacuum_eV": {"r²SCAN+rVV10": {"highest_filled": -5.27, "lowest_empty": -2.65}, "HSE06-D3(BJ)": {"highest_filled": -5.95, "lowest_empty": -2.76}}, "dipole_e_Å": -1.02, "other_bonds_since_the_reactants": "N116–Hf145 formed"}, {"state": "the leaving gas", "is": "a molecule of C₃H₈O", "lengths_Å": {"H123–O149": 0.96}, "bonded_neighbours_Å": {"H123": "O149 0.96", "O149": "H123 0.96, C147 1.43"}, "bader_charges_e": {"H123": 0.55, "O149": -1.11}, "homo_lumo_gap_eV": {"r²SCAN+rVV10": 6.3, "HSE06-D3(BJ)": 6.89}}], "vibrations_at_its_top": {"method": "r²SCAN+rVV10, harmonic, with imaginary wavenumbers written as negative", "moving_atoms": "C12H36HfN3O4", "zero_point_energy_less_the_reactants_eV": 0.02, "wavenumbers_per_cm": [3490, 3488, 3407, 3375, 3367, 3268, 3259, 3121, 3117, 3113, 3111, 3106, 3105, 3103, 3097, 3094, 3092, 3090, 3089, 3086, 3085, 3080, 3077, 3028, 3021, 3019, 3017, 3015, 3013, 3005, 3004, 2994, 2951, 2934, 2912, 2864, 1615, 1554, 1540, 1505, 1501, 1494, 1491, 1486, 1483, 1480, 1478, 1476, 1474, 1471, 1469, 1467, 1466, 1465, 1458, 1399, 1390, 1389, 1387, 1383, 1377, 1373, 1372, 1366, 1360, 1356, 1355, 1349, 1348, 1344, 1341, 1237, 1231, 1192, 1176, 1174, 1173, 1160, 1155, 1151, 1146, 1142, 1141, 1126, 1123, 1075, 1035, 1031, 1013, 1008, 991, 953, 938, 932, 928, 923, 922, 922, 915, 913, 909, 875, 853, 852, 848, 845, 825, 819, 615, 594, 583, 556, 543, 523, 516, 510, 504, 485, 463, 453, 450, 439, 422, 418, 414, 410, 397, 384, 366, 336, 319, 306, 305, 296, 286, 282, 269, 261, 258, 252, 249, 243, 237, 233, 227, 222, 210, 178, 160, 132, 126, 123, 110, 102, 96, 88, 84, 77, 77, 69, 67, 62, 58, 51, 45, 32, 24, -54]}, "positions_Å": {"the saddle": "Al87 1.80 0.01 15.06; Al90 4.49 1.55 15.03; N113 1.75 0.14 16.97; H114 1.75 -0.78 17.42; H115 0.77 0.45 17.09; N116 1.76 2.98 17.02; N122 4.45 1.34 16.89; H123 4.85 2.06 18.26; H124 3.68 0.67 16.97; H125 5.26 0.74 17.06; Hf145 2.41 1.62 18.84; C146 5.53 4.37 20.22; C147 5.54 2.85 20.10; C148 5.29 2.18 21.44; O149 4.55 2.42 19.16; H150 6.22 4.69 21.00; H151 4.52 4.70 20.47; H152 5.84 4.85 19.29; H153 6.51 2.52 19.72; H154 4.30 2.46 21.80; H155 6.03 2.50 22.17; H156 5.34 1.10 21.34; C157 1.59 3.75 22.35; C158 1.31 3.85 20.85; C159 1.35 5.30 20.38; O160 2.26 3.10 20.14; H161 1.60 2.71 22.66; H162 0.82 4.28 22.92; H163 2.56 4.19 22.58; H164 0.30 3.45 20.66; H165 1.07 5.37 19.33; H166 2.36 5.70 20.49; H167 0.67 5.93 20.96; C168 3.00 -0.63 22.00; C169 3.57 -0.92 20.62; C170 3.30 -2.37 20.21; O171 3.06 -0.03 19.67; H172 1.93 -0.84 22.01; H173 3.14 0.42 22.25; H174 3.48 -1.24 22.76; H175 4.67 -0.79 20.66; H176 2.23 -2.52 20.06; H177 3.83 -2.61 19.28; H178 3.64 -3.06 20.98; C179 -0.40 -0.69 20.33; C180 -0.27 0.83 20.37; C181 -1.65 1.48 20.36; O182 0.50 1.28 19.27; H183 0.57 -1.15 20.16; H184 -1.08 -0.99 19.53; H185 -0.81 -1.07 21.27; H186 0.25 1.11 21.30; H187 -1.57 2.57 20.35; H188 -2.23 1.18 21.23; H189 -2.19 1.17 19.47", "the surface after the step": "Al87 1.80 0.01 15.03; Al90 4.47 1.55 15.05; N113 1.72 0.08 16.91; H114 1.74 -0.85 17.33; H115 0.75 0.39 17.06; N116 1.73 2.99 16.91; N122 4.42 1.54 16.94; H124 5.02 0.76 17.22; H125 4.93 2.37 17.21; Hf145 2.69 1.50 18.44; C157 3.04 3.44 21.66; C158 3.03 4.06 20.27; C159 3.89 5.31 20.22; O160 3.48 3.11 19.32; H161 2.42 2.54 21.68; H162 2.65 4.14 22.40; H163 4.06 3.17 21.94; H164 1.99 4.34 20.02; H165 3.84 5.80 19.24; H166 4.94 5.05 20.42; H167 3.56 6.03 20.97; C168 4.72 -0.06 21.44; C169 4.30 -0.81 20.19; C170 3.57 -2.10 20.51; O171 3.49 0.01 19.40; H172 3.84 0.19 22.04; H173 5.22 0.87 21.17; H174 5.40 -0.66 22.05; H175 5.21 -1.06 19.61; H176 2.65 -1.88 21.07; H177 3.30 -2.63 19.60; H178 4.19 -2.77 21.12; C179 -0.42 -0.23 20.16; C180 0.27 1.08 20.49; C181 -0.71 2.11 21.03; O182 0.92 1.61 19.35; H183 0.30 -0.94 19.73; H184 -1.22 -0.07 19.44; H185 -0.84 -0.69 21.06; H186 1.03 0.88 21.27; H187 -0.19 3.04 21.26; H188 -1.20 1.76 21.93; H189 -1.47 2.32 20.27"}, "notes_on_the_results": {"doubts": ["Another proposed path, which might be lower, came to nothing in DFT. The path has a hump, at which no saddle was found.", "In the saddle the molecule comes within 2.4 Å of its periodic image, so the values are those of a crowded layer."]}}], "rates": {"about": "Rates are by transition-state theory, from each named method's energies on r²SCAN+rVV10's structures, with a value for each temperature. The spread is the range of the methods' logarithms. rev-vdW-DF2 and optB88-vdW are close kin, so their agreement shows little. Gases are ideal, with their translation, rigid rotation, symmetry number and spin. Calculated vibrations are r²SCAN+rVV10's harmonic ones, of the whole molecule and of the surface's light atoms that it engages. A small imaginary one counts as real, and any under 50 cm⁻¹ is raised to that. Every site is taken to cover 0.2 nm², to match the calculated one, to ignore its neighbours and to trap each molecule that strikes it while it's empty. Desorption follows from that by detailed balance. “At once” marks a constant over kT/h, about 10¹³ s⁻¹, where this theory fails and no spread is given. A reaction's rate is how fast an unreacted site is converted for good, if that were its only reaction. A product can fall back until its by-product leaves, or until a further step uses it up, which is assumed to take a second. Only the time that a site spends unreacted is counted, so a rate can exceed that step's. The rate includes the wait for a molecule, so it can't exceed the collisions, and methods that all reach that limit may still differ on the barrier. Tunnelling, other conformers and a weakly bound molecule's free gliding are left out, so the spread isn't the whole error. These are single steps on an ideal face, and not rates of growth.", "celsius": [150, 250, 350, 450], "gas_pressure_Pa": 10, "log10_collisions_with_a_site_per_second": [4.1, 4.1, 4.0, 4.0], "the_whole_molecule": {"vibrations": "calculated", "entropy_of_adsorption_J_per_mol_K_at_250_C_and_1_bar": -248, "desorption": {"log10_prefactor_per_second_at_250_C": 20.8, "arrhenius_activation_energy_eV_at_250_C": {"r²SCAN+rVV10": 1.31, "rev-vdW-DF2": 1.04, "optB88-vdW": 1.53, "HSE06-D3(BJ)": 1.33, "ωB97M-V": 1.47}, "log10_rate_constant_per_second": {"r²SCAN+rVV10": [5.2, 8.2, 10.2, 11.6], "rev-vdW-DF2": [8.4, 10.8, 12.4, "at once"], "optB88-vdW": [2.6, 6.1, 8.4, 10.1], "HSE06-D3(BJ)": [4.9, 8.0, 10.0, 11.5], "ωB97M-V": [3.2, 6.6, 8.9, 10.5], "spread": [5.8, 4.7, 4.0, null]}}, "log10_share_of_sites_taken_if_it_did_not_react": {"r²SCAN+rVV10": [-1.1, -4.2, -6.2, -7.7], "rev-vdW-DF2": [-4.3, -6.8, -8.4, -9.5], "optB88-vdW": [0.0, -2.0, -4.4, -6.1], "HSE06-D3(BJ)": [-0.9, -3.9, -6.0, -7.5], "ωB97M-V": [-0.1, -2.5, -4.8, -6.5], "spread": [4.3, 4.8, 4.0, 3.4]}}, "reactions": [{"equation": "N–H* + Hf(OiPr)₄ → N–Hf(OiPr)₃* + iPrOH", "vibrations": "calculated", "over_its_transition_state_from_the_bound_molecule": {"log10_prefactor_per_second_at_250_C": 11.2, "arrhenius_activation_energy_eV_at_250_C": {"r²SCAN+rVV10": 0.89, "rev-vdW-DF2": 0.96, "optB88-vdW": 0.92, "HSE06-D3(BJ)": 0.91, "ωB97M-V": 0.87}, "log10_rate_constant_per_second": {"r²SCAN+rVV10": [0.7, 2.7, 4.0, 5.0], "rev-vdW-DF2": [-0.2, 2.0, 3.5, 4.5], "optB88-vdW": [0.3, 2.4, 3.8, 4.8], "HSE06-D3(BJ)": [0.4, 2.5, 3.9, 4.9], "ωB97M-V": [0.9, 2.9, 4.2, 5.2], "spread": [1.1, 0.9, 0.7, 0.7]}}, "log10_reverse_rate_constant_per_second": {"r²SCAN+rVV10": [-1.8, 0.7, 2.4, 3.7], "rev-vdW-DF2": [-1.7, 0.8, 2.5, 3.8], "optB88-vdW": [-1.9, 0.7, 2.4, 3.6], "HSE06-D3(BJ)": [-3.0, -0.2, 1.7, 3.0], "ωB97M-V": [-2.6, 0.1, 1.9, 3.2], "spread": [1.3, 1.0, 0.8, 0.8]}, "desorption_of_its_by_product": {"log10_rate_constant_per_second": {"r²SCAN+rVV10": ["at once", "at once", "at once", "at once"], "rev-vdW-DF2": ["at once", "at once", "at once", "at once"], "optB88-vdW": [12.0, 13.0, "at once", "at once"], "HSE06-D3(BJ)": ["at once", "at once", "at once", "at once"], "ωB97M-V": ["at once", "at once", "at once", "at once"]}}, "log10_chance_that_a_colliding_molecule_reacts_before_it_leaves": {"r²SCAN+rVV10": [-4.6, -5.5, -6.2, -6.6], "rev-vdW-DF2": [-8.6, -8.8, -8.9, -9.0], "optB88-vdW": [-2.3, -3.7, -4.6, -5.3], "HSE06-D3(BJ)": [-4.5, -5.5, -6.1, -6.6], "ωB97M-V": [-2.3, -3.7, -4.7, -5.3], "spread": [6.3, 5.1, 4.3, 3.7]}, "log10_rate_per_site_per_second": {"r²SCAN+rVV10": [-0.5, -1.5, -2.2, -2.6], "rev-vdW-DF2": [-4.5, -4.8, -4.9, -5.0], "optB88-vdW": [0.3, 0.3, -0.6, -1.3], "HSE06-D3(BJ)": [-0.5, -1.4, -2.1, -2.6], "ωB97M-V": [0.8, 0.3, -0.6, -1.3], "spread": [5.3, 5.1, 4.3, 3.7]}}]}, "notes_on_the_results": {"doubts": ["The slab is undoped, so the field of the crystal's spontaneous polarisation isn't screened by carriers. Its lowest empty level lies at its back, which narrows its gap and can take an adsorbate's electron.", "The bound molecule comes within 2.6 Å of its periodic image, so its energy includes that contact."]}, "run_times": ["placing of the adsorbate's starts, by geometry alone: 20 s on 4 vCPUs (Intel Xeon).", "relaxations with a learned potential, and not DFT, 2 runs (189 atoms): 2 to 88 s each on one shared H100.", "anneals by molecular dynamics, and relaxations with a learned potential, and not DFT, 2 runs (177 to 189 atoms): 24 to 38 s each on one shared H100.", "search for poses with the learned potential PET-MAD-S 1.6.0 and D3 (189 atoms): 2,732 s on 16 vCPUs (Intel Xeon).", "r²SCAN+rVV10 relaxation, with the learned potential PET-MAD choosing the steps, 12 runs (144 to 189 atoms): 33 to 362 s each on 16 vCPUs (AMD EPYC, Intel Xeon).", "r²SCAN+rVV10 single point, with a search for lower electronic states, 9 runs (144 to 189 atoms): 42 to 273 s each on 16 vCPUs (AMD EPYC, Intel Xeon).", "r²SCAN+rVV10 relaxation of a molecule in the DFT code, with the learned potential PET-MAD choosing the steps (45 atoms): 133 s on 16 vCPUs (AMD EPYC).", "r²SCAN+rVV10 single point of a molecule in the DFT code, with a search for lower electronic states (45 atoms): 87 s on 16 vCPUs (AMD EPYC).", "search for the step's paths with the learned potential PET-MAD and D3(BJ) (189 atoms): 9,878 s on 32 vCPUs (AMD EPYC).", "first guesses at the step's saddles with the learned potential PET-MAD and D3(BJ) (189 atoms): 799 s on 16 vCPUs (AMD EPYC).", "searches for saddles and their ends with a learned potential, and not DFT, 3 runs (189 atoms): 65 to 322 s each on one shared H100.", "turning groups about their bonds, with no energies: 4 s on 4 vCPUs (Intel Xeon).", "checks of the proposed structures with the learned potential PET-MAD and D3(BJ) (189 atoms): 596 s on 8 vCPUs (Intel Xeon).", "r²SCAN+rVV10 search for saddles and their ends in the DFT code, with the learned potential PET-MAD choosing the steps (189 atoms): 3,214 s on 32 vCPUs (AMD EPYC).", "r²SCAN+rVV10 relaxation of a molecule in the DFT code, with the learned potential PET-MAD choosing the steps (12 atoms): 124 s on 8 vCPUs (Intel Xeon).", "r²SCAN+rVV10 single point of a molecule in the DFT code, with a search for lower electronic states (12 atoms): 125 s on 8 vCPUs (Intel Xeon).", "rev-vdW-DF2 single point of a molecule in the DFT code, with a search for lower electronic states (45 atoms): 51 s on 16 vCPUs (AMD EPYC).", "optB88-vdW single point of a molecule in the DFT code, with a search for lower electronic states (45 atoms): 54 s on 16 vCPUs (AMD EPYC).", "HSE06-D3(BJ) single point of a molecule in the DFT code, with a search for lower electronic states (45 atoms): 15 s on one H200.", "ωB97M-V single point of a molecule in the DFT code, with a search for lower electronic states (45 atoms): 24 s on one H200.", "rev-vdW-DF2 single point of a molecule in the DFT code, with a search for lower electronic states (12 atoms): 57 s on 8 vCPUs (Intel Xeon).", "optB88-vdW single point of a molecule in the DFT code, with a search for lower electronic states (12 atoms): 76 s on 8 vCPUs (Intel Xeon).", "HSE06-D3(BJ) single point of a molecule in the DFT code, with a search for lower electronic states (12 atoms): 75 s on 8 vCPUs (Intel Xeon).", "ωB97M-V single point of a molecule in the DFT code, with a search for lower electronic states (12 atoms): 162 s on 8 vCPUs (Intel Xeon).", "rev-vdW-DF2 single point, with a search for lower electronic states, 2 runs (144 to 189 atoms): 40 to 41 s each on 16 vCPUs (AMD EPYC).", "optB88-vdW single point, with a search for lower electronic states, 2 runs (144 to 189 atoms): 47 to 51 s each on 16 vCPUs (AMD EPYC, Intel Xeon).", "HSE06-D3(BJ) single point, with a search for lower electronic states (144 atoms): 11 s on one H200.", "ωB97M-V single point, with a search for lower electronic states (144 atoms): 26 s on one H200.", "rev-vdW-DF2 single points on 4 structures in the DFT code, with a search for lower electronic states (189 atoms): 513 s on 16 vCPUs (Intel Xeon).", "optB88-vdW single points on 4 structures in the DFT code, with a search for lower electronic states (189 atoms): 237 s on 16 vCPUs (AMD EPYC).", "HSE06-D3(BJ) single points on 4 structures in the DFT code, with a search for lower electronic states (189 atoms): 2,406 s on 16 vCPUs (Intel Xeon).", "ωB97M-V single points on 4 structures in the DFT code, with a search for lower electronic states (189 atoms): 1,853 s on 16 vCPUs (AMD EPYC).", "r²SCAN+rVV10 force constants by finite differences in the DFT code, 37 runs (45 to 189 atoms): 262 to 2,212 s each on 16 vCPUs (AMD EPYC, Intel Xeon).", "HSE06-D3(BJ) single point, with a search for lower electronic states (189 atoms): 311 s on 16 vCPUs (Intel Xeon).", "ωB97M-V single point, with a search for lower electronic states (189 atoms): 457 s on 16 vCPUs (AMD EPYC).", "r²SCAN+rVV10 force constants by finite differences in the DFT code (12 atoms): 573 s on 8 vCPUs (Intel Xeon)."]}